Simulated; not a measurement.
{"formula": "LaIr", "space_group": "Cmcm", "property": "Bader charges", "method": {"name": "r²SCAN, with Bader's analysis of the density", "program": "our DFT code", "known_error": "In our tests on over 100 crystals, our DFT code's and VASP's mean charges of an element differed by 0.01 e in the median, and by about 0.3 e at most, in perchlorates, where our DFT code's match a calculation with all the electrons."}, "notes": ["A Bader charge is not an oxidation state: in a salt it's usually smaller, and in an alloy it also counts how the atoms share the space.", "Our own script averages the atoms' charges, and gives any maximum of the density on a bond between two like atoms of a non-metal or metalloid to those atoms.", "Electrons between the atoms, as in an electride, count as an atom's unless the density has a maximum there.", "The values leave out spin–orbit coupling."], "structure": {"cell": {"a": 4.064, "b": 11.296, "c": 4.182}, "sites": [["La", "4c", 0, 0.1419, 0.25], ["Ir", "4c", 0, 0.418, 0.25]], "relaxed_in": "r²SCAN", "starting_structure": "a calculated one from the Alexandria database"}, "values": {"mean_charges_e": {"La": 1.41, "Ir": -1.41}, "mean_basin_volumes_Å3": {"La": 21.4, "Ir": 26.6}}, "ground_state": {"method": "r²SCAN", "program": "our DFT code", "energy_above_hull_meV_per_atom": 61, "magnetic_order": "none"}, "notes_on_the_results": {"notes": ["The remaining notes are on the crystal's structure and ground state.", "The crystal lies 61 meV per atom above another structure of this formula, one from Alexandria in space group P6_3/mmc."]}, "run_times": {"this_property": ["Our DFT code, r²SCAN single point with Bader charges (4 atoms, 2,160 k-points): 18 s on 4 vCPUs (AMD EPYC)."]}}